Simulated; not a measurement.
{"material": "amorphous SiO₂/largely crystalline HfO₂ with an oxide layer of 75% Ga and 25% Sm", "family": "dipole layers between amorphous silica and largely crystalline hafnia", "design": {"dopant": "Ga", "codopant": "Sm", "share": 25}, "added_cations_1e14_per_cm2": {"Ga": 5.44, "Sm": 1.81}, "method": "Learned potentials made this structure. NEP89 quenched the two films, and PET-MAD relaxed them, and then, with every mass set to 25 u, melted the middle of the stack at 5000 K, held it at 3200 K for 4.5 ps, cooled it to 1400 K in 9 ps and then to 100 K, and relaxed it. r²SCAN in our DFT code at 500 eV (PAW, Γ point, dipole correction) then relaxed it for up to 12 steps, towards 0.12 eV/Å. Atoms tagged 0 stayed where the potentials put them, and those tagged 2 moved as one body. The undoped stacks' and crystalline oxides' values were calculated beforehand in our DFT code, with the same PAW files. A threshold shift is the vacuum step of a blank, which is the same stack with a layer of HfO₂, less this stack's. The learned potential is poor for open 4f shells, so it melted Y in place of Sm, and only the DFT relaxation tells the two apart. There Sm is trivalent, with its 4f electrons held in the core, so their levels are left out of the gap.", "check_against_measurements": "This method missed its check: for six elements, differences between mean shifts were 0.32 V off, where 0.25 was allowed and predicting no change gives 0.44. That supports a large change's direction, and not its size. The other quantities are unchecked. No measured shift was compared for Ga. No measured shift was compared for Sm.", "limits": "There is no silicon channel, gate metal or fixed charge, and the layer was put at the interface by hand. The potentials have no explicit long-range electrostatics. PET-MAD's energies favour large dipoles more than r²SCAN's do, so it probably exaggerates differences between layers. The slab's free faces can set its gap. The melt's height is fixed by an assumed volume for each oxide, which the added thickness mostly repeats.", "note": "This is one small glass. Its step scatters from glass to glass by 0.6 to 1.2 V, depending on the layer, so only the mean of many is a prediction. A state's shares are as our DFT code divides it among the atoms, and another division would give other shares.", "caution": "Some of these results are doubtful; see the notes after them.", "zero_of_the_shifts": "The blank only adds HfO₂ to HfO₂, which should shift nothing, yet its vacuum step lies 0.26 ± 0.05 V from that of the stack with no layer, for an unknown cause. So the zero of these shifts is unsure by about that much, and those from the blank were mostly more negative than the measured ones. This layer's mean shift is negative from the blank and positive from the stack with no layer, so the calculation doesn't show which way it moves a threshold.", "threshold_shift_of_all_cells_V": {"mean": -0.118, "standard_error": 0.086, "cells": 127, "mean_from_the_stack_with_no_layer": 0.145}, "r2SCAN": {"vacuum_step_hafnia_less_silica_eV": -1.551, "slab_gap_eV": 3.801, "highest_filled_state_shares": {"O": 0.95, "Si": 0.02, "Hf": 0.0, "Sm": 0.01, "Ga": 0.01}, "lowest_empty_state_shares": {"O": 0.55, "Si": 0.05, "Hf": 0.12, "Sm": 0.02, "Ga": 0.27}, "threshold_shift_V": -0.129, "largest_force_left_eV_per_angstrom": 0.522, "dopants": {"Ga": {"effective_coordination_number": 3.98, "oxygen_bond_angstrom": 1.875, "share_of_its_oxygens_on_Si": 0.41, "share_of_its_oxygens_on_Hf": 0.59}, "Sm": {"effective_coordination_number": 5.65, "oxygen_bond_angstrom": 2.379, "share_of_its_oxygens_on_Si": 0.58, "share_of_its_oxygens_on_Hf": 0.33}}, "Si_O_Si_bridges": 42, "oxygens_on_one_Si": 12, "O_O_bonds": 0}, "structure_from_the_learned_potentials": {"cell_angstrom": [10.5, 10.5, 29.0], "elements": "O O Si O O Si O Si Si O O O Si O O O O O O O O O O Si O O O O O Si Si O Si Si O O O O Si O O O O Si Si O Si Si Si O O Si Si O Si O O O Si O O O Si O Si O O Si O O O Si O O Hf O O O Hf O Hf O O O O O O Hf O O Hf O O O O O Hf O Hf O Hf O Hf O Hf Hf O Hf Hf Hf O Hf O O Hf O O Hf O Hf O Hf O O O O O O O O Hf Hf O Hf O O O O Hf O Hf O O O Sm O O O O Ga O Ga O O Ga Ga O Ga O Sm Ga O O O", "tags": "10111001000001111011110001100110010111100010001010000010110100100001101012122121121112211211112112221122221222212121212211221221111211122221121211111111111111111111", "positions_angstrom": [[7.062, 6.418, 10.9], [4.267, 9.809, 8.916], [2.781, 0.766, 12.401], [10.365, 0.465, 15.088], [1.25, 0.977, 12.919], [1.011, 0.326, 6.869], [6.202, 9.382, 6.996], [8.056, 10.337, 12.195], [4.406, 6.244, 7.337], [1.91, 1.123, 5.767], [3.037, 5.492, 7.728], [6.726, 3.792, 5.308], [10.164, 8.204, 6.756], [1.143, 6.362, 10.033], [8.23, 5.445, 13.203], [3.17, 9.672, 12.8], [8.047, 3.843, 11.482], [7.624, 4.59, 7.726], [2.427, 8.78, 10.406], [8.211, 9.662, 16.42], [3.666, 1.699, 13.397], [2.843, 0.779, 10.735], [8.337, 10.475, 7.986], [10.288, 6.881, 9.297], [7.386, 8.302, 9.035], [1.758, 3.898, 9.422], [7.346, 9.022, 11.49], [5.408, 3.419, 7.59], [9.9, 5.67, 8.292], [2.603, 8.284, 11.956], [7.126, 5.231, 11.974], [10.489, 1.35, 7.574], [3.357, 1.663, 6.294], [1.583, 4.925, 10.666], [8.288, 2.269, 6.654], [0.474, 4.436, 11.712], [3.056, 4.957, 11.342], [3.004, 9.85, 18.558], [7.778, 7.829, 10.506], [9.252, 4.658, 5.804], [2.946, 2.609, 7.575], [0.332, 9.541, 6.143], [3.847, 7.23, 12.225], [2.288, 4.052, 7.903], [7.985, 3.82, 6.336], [8.599, 2.178, 9.29], [7.598, 2.537, 10.509], [4.647, 9.438, 7.375], [2.785, 10.102, 9.53], [0.233, 6.815, 6.121], [1.908, 10.267, 8.093], [6.268, 4.406, 8.579], [8.918, 1.454, 7.892], [4.84, 5.424, 5.972], [7.102, 10.325, 15.298], [10.433, 8.205, 8.37], [1.235, 7.848, 12.606], [6.363, 3.44, 9.89], [7.622, 9.087, 7.649], [9.319, 7.33, 10.509], [4.16, 0.255, 6.522], [5.475, 5.844, 8.546], [0.376, 1.667, 14.103], [4.175, 7.852, 7.128], [10.364, 5.351, 6.759], [8.543, 8.26, 6.596], [1.026, 4.237, 6.902], [4.025, 5.605, 12.454], [5.582, 5.002, 12.308], [4.233, 2.712, 5.378], [7.441, 1.236, 11.464], [5.255, 3.833, 5.993], [8.006, 0.655, 19.657], [6.645, 0.796, 23.632], [6.991, 2.351, 19.654], [6.648, 4.296, 23.642], [1.394, 0.794, 23.632], [5.532, 9.516, 18.093], [2.69, 9.537, 23.263], [8.013, 7.939, 19.124], [6.858, 5.955, 19.198], [9.415, 2.544, 21.873], [5.453, 0.818, 20.019], [5.832, 2.387, 17.925], [9.616, 10.122, 12.151], [9.087, 7.796, 23.684], [6.693, 6.043, 21.68], [4.284, 4.04, 18.35], [5.155, 5.968, 18.113], [6.69, 9.546, 21.675], [1.158, 6.116, 19.537], [10.433, 9.543, 17.879], [5.977, 6.627, 15.002], [0.422, 6.787, 17.691], [6.694, 2.552, 21.678], [0.194, 4.351, 20.059], [7.657, 2.99, 16.673], [1.442, 6.04, 21.68], [2.692, 2.54, 23.266], [6.646, 7.797, 23.633], [6.885, 9.536, 19.628], [5.51, 4.207, 20.012], [7.942, 9.543, 23.259], [4.162, 9.539, 21.873], [0.028, 0.794, 22.158], [7.942, 2.542, 23.262], [7.806, 6.314, 17.339], [7.942, 6.043, 23.265], [2.691, 6.038, 23.268], [0.027, 7.793, 22.159], [3.835, 7.79, 23.69], [4.386, 0.765, 18.081], [3.84, 4.288, 23.692], [9.029, 1.873, 17.531], [5.276, 7.79, 22.162], [0.125, 7.839, 20.097], [4.164, 6.04, 21.879], [7.78, 5.914, 15.315], [1.394, 7.79, 23.635], [0.031, 4.293, 22.163], [5.565, 7.732, 20.022], [1.241, 9.468, 19.488], [9.087, 0.79, 23.684], [9.414, 9.544, 21.867], [6.516, 4.226, 15.541], [3.835, 0.785, 23.686], [1.444, 2.55, 21.679], [3.422, 7.547, 16.616], [3.294, 2.272, 18.895], [9.109, 4.236, 15.843], [4.188, 7.92, 18.434], [5.281, 4.292, 22.166], [1.46, 8.636, 15.297], [1.344, 2.761, 19.399], [5.687, 9.623, 15.355], [4.167, 2.543, 21.879], [1.44, 9.541, 21.676], [9.09, 4.291, 23.686], [5.276, 0.79, 22.16], [7.692, 4.068, 18.732], [9.184, 7.87, 17.377], [1.398, 4.293, 23.641], [0.656, 0.863, 19.927], [9.415, 6.043, 21.876], [10.315, 8.856, 13.853], [7.122, 1.404, 15.618], [3.923, 3.807, 16.267], [3.592, 0.893, 16.19], [9.193, 7.424, 15.355], [9.559, 4.092, 12.693], [1.317, 5.444, 15.431], [9.652, 0.375, 16.834], [1.371, 2.682, 14.947], [2.606, 4.755, 19.084], [1.636, 7.029, 16.144], [4.899, 5.146, 15.252], [3.661, 5.112, 13.928], [0.46, 4.047, 16.116], [0.886, 3.114, 17.593], [3.628, 9.335, 15.139], [3.246, 2.41, 15.13], [9.64, 2.557, 13.586], [2.589, 7.585, 19.525], [7.695, 10.154, 13.779]]}, "structure_after_r2SCAN": {"cell_angstrom": [10.5, 10.5, 29.0], "elements": "O O Si O O Si O Si Si O O O Si O O O O O O O O O O Si O O O O O Si Si O Si Si O O O O Si O O O O Si Si O Si Si Si O O Si Si O Si O O O Si O O O Si O Si O O Si O O O Si O O Hf O O O Hf O Hf O O O O O O Hf O O Hf O O O O O Hf O Hf O Hf O Hf O Hf Hf O Hf Hf Hf O Hf O O Hf O O Hf O Hf O Hf O O O O O O O O Hf Hf O Hf O O O O Hf O Hf O O O Sm O O O O Ga O Ga O O Ga Ga O Ga O Sm Ga O O O", "tags": "10111001000001111011110001100110010111100010001010000010110100100001101012122121121112211211112112221122221222212121212211221221111211122221121211111111111111111111", "positions_angstrom": [[7.012, 6.312, 10.727], [4.267, 9.809, 8.916], [2.76, 0.764, 12.25], [10.343, 0.688, 15.138], [1.268, 0.666, 12.998], [1.011, 0.326, 6.869], [6.202, 9.382, 6.996], [8.132, 10.292, 11.935], [4.406, 6.244, 7.337], [1.91, 1.123, 5.767], [3.037, 5.492, 7.728], [6.726, 3.792, 5.308], [10.164, 8.204, 6.756], [1.176, 6.4, 9.981], [8.147, 5.563, 13.045], [3.313, 9.701, 12.548], [7.998, 3.773, 11.52], [7.624, 4.59, 7.726], [2.392, 8.767, 10.254], [8.108, 9.917, 16.294], [3.6, 1.896, 13.027], [2.711, 0.81, 10.607], [8.337, 10.475, 7.986], [10.288, 6.881, 9.297], [7.386, 8.302, 9.035], [1.765, 3.912, 9.428], [7.326, 8.89, 11.533], [5.408, 3.419, 7.59], [9.9, 5.67, 8.292], [2.706, 8.296, 11.759], [7.063, 5.172, 11.853], [10.489, 1.35, 7.574], [3.357, 1.663, 6.294], [1.549, 4.961, 10.652], [8.288, 2.269, 6.654], [0.364, 4.54, 11.637], [3.003, 5.004, 11.368], [2.96, 9.766, 18.046], [7.751, 7.747, 10.476], [9.252, 4.658, 5.804], [2.946, 2.609, 7.575], [0.332, 9.541, 6.143], [4.013, 7.32, 11.954], [2.288, 4.052, 7.903], [7.985, 3.82, 6.336], [8.599, 2.178, 9.29], [7.577, 2.51, 10.491], [4.647, 9.438, 7.375], [2.765, 10.117, 9.464], [0.233, 6.815, 6.121], [1.908, 10.267, 8.093], [6.268, 4.406, 8.579], [8.918, 1.454, 7.892], [4.84, 5.424, 5.972], [7.317, 10.592, 14.964], [10.433, 8.205, 8.37], [1.412, 7.808, 12.503], [6.354, 3.438, 9.883], [7.622, 9.087, 7.649], [9.296, 7.261, 10.512], [4.16, 0.255, 6.522], [5.475, 5.844, 8.546], [0.408, 1.691, 13.991], [4.175, 7.852, 7.128], [10.364, 5.351, 6.759], [8.543, 8.26, 6.596], [1.026, 4.237, 6.902], [4.033, 5.717, 12.373], [5.531, 4.99, 12.256], [4.233, 2.712, 5.378], [7.344, 1.149, 11.338], [5.255, 3.833, 5.993], [8.016, 0.503, 19.316], [6.597, 0.796, 23.139], [7.1, 2.256, 19.102], [6.6, 4.295, 23.149], [1.346, 0.794, 23.139], [5.414, 9.418, 17.533], [2.641, 9.536, 22.77], [7.954, 7.935, 18.806], [6.799, 5.957, 18.831], [9.367, 2.544, 21.38], [5.462, 0.779, 19.492], [5.779, 2.389, 17.475], [9.658, 10.097, 11.601], [9.039, 7.796, 23.191], [6.645, 6.042, 21.187], [4.245, 3.961, 17.954], [5.118, 5.945, 17.64], [6.642, 9.545, 21.182], [1.119, 6.082, 19.08], [10.366, 9.651, 17.562], [5.854, 7.12, 14.84], [0.431, 6.792, 17.239], [6.646, 2.552, 21.185], [0.123, 4.35, 19.58], [7.585, 3.279, 16.248], [1.394, 6.04, 21.187], [2.644, 2.539, 22.773], [6.598, 7.797, 23.14], [6.785, 9.517, 19.132], [5.436, 4.275, 19.574], [7.893, 9.542, 22.766], [4.114, 9.538, 21.38], [-0.02, 0.793, 21.666], [7.894, 2.542, 22.77], [7.833, 6.393, 17.003], [7.894, 6.042, 22.772], [2.643, 6.037, 22.775], [-0.021, 7.792, 21.666], [3.787, 7.79, 23.197], [4.335, 0.731, 17.596], [3.792, 4.288, 23.199], [8.618, 2.057, 17.553], [5.228, 7.79, 21.669], [0.066, 7.829, 19.586], [4.116, 6.04, 21.386], [7.61, 6.255, 15.008], [1.346, 7.789, 23.142], [-0.017, 4.293, 21.67], [5.466, 7.732, 19.553], [1.235, 9.462, 19.051], [9.038, 0.79, 23.19], [9.365, 9.544, 21.374], [6.341, 4.635, 15.426], [3.786, 0.784, 23.193], [1.396, 2.549, 21.186], [3.443, 7.094, 16.209], [3.214, 2.205, 18.433], [9.052, 4.321, 15.33], [4.12, 7.857, 18.042], [5.233, 4.292, 21.673], [1.624, 8.704, 15.104], [1.281, 2.756, 18.925], [5.855, 10.07, 14.799], [4.119, 2.542, 21.386], [1.392, 9.54, 21.183], [9.042, 4.291, 23.193], [5.228, 0.79, 21.667], [7.616, 4.18, 18.346], [9.212, 7.957, 17.116], [1.349, 4.292, 23.148], [0.626, 0.87, 19.463], [9.366, 6.042, 21.383], [10.436, 9.071, 13.587], [7.411, 1.707, 15.101], [3.827, 3.85, 15.95], [3.625, 0.855, 15.728], [9.121, 7.677, 15.103], [9.534, 4.189, 12.749], [1.008, 5.524, 14.835], [9.499, 0.631, 16.818], [1.434, 2.802, 14.605], [2.519, 4.683, 18.632], [1.578, 6.983, 15.655], [4.688, 5.682, 15.371], [3.633, 5.562, 13.892], [0.41, 4.1, 15.704], [0.664, 3.036, 17.137], [3.979, 9.026, 14.725], [3.295, 2.449, 14.806], [9.723, 2.479, 13.266], [2.544, 7.555, 19.134], [8.14, 10.19, 13.589]]}, "notes_on_the_results": {"known_limit": "Where our DFT code holds a lanthanide's 4f shell in the core, it uses pslibrary's PAW files with an added f projector. That projector was set by agreement with VASP, so a repeat in VASP isn't wholly independent. "}, "run_times": ["melt and quench of 2 cells with the learned potential PET-MAD, 64 runs (164 atoms): 2,119 to 5,181 s each on 4 vCPUs (AMD EPYC, Intel Xeon).", "r²SCAN relaxation in our DFT code, 128 runs (164 atoms): 123 to 855 s each on 16 vCPUs (AMD EPYC, Intel Xeon).", "HSE06 single point in our DFT code, 4 runs (164 atoms): 440 to 937 s each on 16 vCPUs (AMD EPYC, Intel Xeon)."]}